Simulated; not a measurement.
{"formula": "ZrRuRhZn", "space_group": "Pmmm", "property": "plasma frequency and Fermi velocity", "method": {"name": "r²SCAN", "program": "The DFT code and BoltzTraP2 26.3.1", "known_error": "In our tests on 28 metals, its plasma frequencies missed the measured ones by 13% in the median and were mostly too high, most of all in the magnets Fe and FeSn, at 1.7 and 2.6 times the measured."}, "notes": ["BoltzTraP2 interpolated the bands from 539 irreducible k-points. The sums over the Fermi surface are at 300 K, without spin–orbit coupling. The plasma frequency is Drude's, unscreened. All electrons are taken to have one mean free path λ, which isn't calculated. Correlations that make electrons heavier are left out."], "values": {"plasma_frequency_eV": 4.61, "rms_fermi_velocity_1e5_m_per_s": 4.99, "resistivity_times_mean_free_path_1e-16_ohm_m2": 12.8, "lowest_plasma_frequency_eV": 4.26, "highest_plasma_frequency_eV": 4.9, "resistivity_times_mean_free_path_along_best_axis_1e-16_ohm_m2": 11.0, "resistivity_times_mean_free_path_along_worst_axis_1e-16_ohm_m2": 16.3}, "structure": {"cell": {"a": 3.351, "b": 4.249, "c": 4.268}, "sites": [["Zr", "1a", 0, 0, 0], ["Ru", "1f", 0.5, 0.5, 0], ["Rh", "1d", 0.5, 0, 0.5], ["Zn", "1g", 0, 0.5, 0.5]], "relaxed_in": "r²SCAN", "starting_structure": "a calculated one from the Alexandria database"}, "ground_state": {"method": "r²SCAN", "program": "dft", "energy_above_hull_meV_per_atom": 34, "magnetic_order": "none"}, "notes_on_the_results": {"notes": ["The plasma frequency is 4.90 eV along c, 4.63 along b and 4.26 along a, with a root mean square of 4.61. On their own k-mesh, these sums have 0.50 states per eV and atom at the Fermi level.", "The resistivity times λ is 11.0 × 10⁻¹⁶ Ω m² along c, 12.1 along b and 16.3 along a, with a harmonic mean of 12.8."]}, "run_times": {"this_property": ["r²SCAN single point with band energies, 3 runs (4 atoms, 756 k-points): from 10 s (bands at 205 k-points) to 15 s (bands at 320 k-points) on 4 vCPUs (AMD EPYC), summing to 39 s.", "BoltzTraP2, band interpolation and Boltzmann transport, 2 runs (4 atoms, 5 bands): 9 s (205 irreducible k-points) and 10 s (539 irreducible k-points) on 4 vCPUs (Intel Xeon).", "Together these used 3.9 vCPU-minutes."]}}